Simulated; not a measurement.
{"formula": "Hf3TiO8", "space_group": "I-42m", "property": "point defect", "of": {"defect": "N on O's site", "site": ["O", "8i", 0.2238, 0.2238, 0.4084]}, "method": {"name": "HSE06 supercell at one k-point, with the atoms held where r²SCAN left them after a search in PBEsol, and corrected for its size", "program": "VASP 6.6.1, with our DFT code for the band gap and the permittivities, and pydefect 0.10.1 for the correction", "known_error": "Only two deep acceptors' levels were checked, which were 0.06 and 0.13 eV deeper than measured."}, "notes": ["Only the nearest neighbours are listed, so longer bonds may be left out.", "In such a compound of Ti, HSE06's gap may be too wide as well as too narrow, and the levels' depths err with it.", "The remaining notes are on the crystal's structure and ground state.", "In a wide-gap oxide of Ti, V, Nb, Ta, Mo or W, the gap in r²SCAN is typically 0 to 15% below the measured edge of absorption, by our tests."], "structure": {"cell": {"a": 5.012, "c": 10.408}, "sites": [["Hf", "2a", 0, 0, 0], ["Hf", "4d", 0, 0.5, 0.25], ["Ti", "2b", 0, 0, 0.5], ["O", "8i", 0.208, 0.208, 0.1572], ["O", "8i", 0.2238, 0.2238, 0.4084]], "relaxed_in": "r²SCAN", "starting_structure": "an ordered model of a disordered alloy, made by putting other elements into a structure from the Materials Project or the Crystallography Open Database and relaxing it with the learned potential PET-OMat"}, "values": {"host_band_gap_eV": 5.16, "stable_charges": [3, 1, -1], "transition_levels": [{"charges": "+3/+1", "above_valence_band_eV": 1.89, "below_conduction_band_eV": 3.27}, {"charges": "+1/-1", "above_valence_band_eV": 2.22, "below_conduction_band_eV": 2.94}]}, "ground_state": {"method": "r²SCAN", "program": "our DFT code", "energy_above_hull_meV_per_atom": 35, "magnetic_order": "none"}, "repeats": [{"of": "the study of a defect in HSE06", "report": ["Our DFT code repeated one HSE06 run for each charge that counts, on the structure that was picked from VASP's runs, with its own PAW files. Counting from the valence-band top, it has (+3/+1) at 1.92 eV (1.89 eV); (+1/−1) at 2.24 eV (2.22 eV). VASP's values are in brackets. The gap, the step from the supercell's k-point to the true valence-band top and the permittivity weren't repeated. Our DFT code's orbitals weren't examined, so VASP's runs decide which states count."], "run_times": {"this_calculation": ["Our DFT code, HSE06 single point, 6 runs (60 atoms, 1 k-point): from 34 s (charged cell) to 1.8 min (spin-polarised) on 16 vCPUs (AMD EPYC), summing to 5.3 min.", "pydefect, finite-size charge corrections, 4 runs: 2 to 4 s each on 4 vCPUs (AMD EPYC), summing to 10 s.", "Our DFT code, r²SCAN single point with band energies (12 atoms, 147 k-points, bands at 26 k-points): 18 s on 4 vCPUs (AMD EPYC).", "Together these used 87 vCPU-minutes."]}}], "notes_on_the_results": {"notes": ["Charges from +3 to −1 were calculated, in a supercell of 60 atoms whose images lie 9.5 Å apart. There, at one mean-value k-point, away from Γ, VASP relaxed 15 defect structures with PBEsol, and then, with r²SCAN, the best at each charge that the defect held. A relaxation stops, often at its first step in the second functional, once it is predicted to gain under 4 meV more in the first or 8 meV in the second, and that gain is counted. One that runs out of steps may have up to 50 meV left. The size correction (after Kumagai and Oba) uses a static permittivity of 17 to 56 by axis. Of two sites it is on the one that is lowest at a charge of −1, by 0.18 eV in PBEsol. Its other charges were started only there, and on another site its levels may differ.", "VASP then ran HSE06 on five of the defect's structures and on the perfect cell, with the atoms held. Those are the states that were stable in r²SCAN or might become so, and the hybrid hasn't tested any other charge. The valence-band top is the perfect cell's highest level, moved by r²SCAN's step from its k-point to the true top, and the gap of 5.2 eV is HSE06's by our DFT code. These values leave out spin–orbit coupling, which hardly changes the ground state's gap.", "As the Fermi level rises through the gap, the defect's charge goes from +3 to +1, then −1. (+3/+1) lies 1.89 eV above the valence-band top and 3.27 eV below the conduction-band bottom. It takes more than one electron at once (negative U), and there the charge +2 lies 0.23 eV higher. (+1/−1) lies 2.22 eV above the valence-band top and 2.94 eV below the conduction-band bottom. It takes more than one electron at once (negative U), and there the charge 0 lies 0.76 eV higher.", "Counting from the valence-band top, the study from r²SCAN's energies, in the same gap, has (+3/+1) at 1.73 eV; (+1/−1) at 2.09 eV.", "At a charge of −1, it has 1 Ti at 1.84 Å and 3 Hf at 2.14 to 2.29 Å, where O had 1 Ti at 1.85 Å and 3 Hf at 2.18 to 2.43 Å. At a charge of +1, it has 1 O at 1.48 Å, 1 Ti at 1.93 Å and 1 Hf at 2.27 Å, where O had 1 Ti at 1.85 Å and 1 Hf at 2.18 Å, and lies 0.8 Å off the site, and one O atom has moved 0.8 Å towards the defect's site. At a charge of +3, it has 2 O at 1.44 Å, 1 Ti at 2.01 Å and 1 Hf at 2.26 Å, where O had 1 Ti at 1.85 Å and 1 Hf at 2.18 Å, and lies 1.4 Å off the site."]}, "run_times": {"this_property": ["Our DFT code, HSE06 single point with band energies (12 atoms, 75 k-points, bands at 5 k-points): 58 s on 16 vCPUs (AMD EPYC).", "Our DFT code, r²SCAN single point with band energies (12 atoms, 147 k-points, bands at 4 k-points): 11 s on 4 vCPUs (AMD EPYC).", "Our DFT code, r²SCAN DFPT Γ-point phonons, permittivity and Born charges with their ground state (12 atoms, 75 k-points, 75-point k-mesh for the density and further k-points of its own for the field's response): 20 s on 16 vCPUs (AMD EPYC).", "Our DFT code, r²SCAN DFPT Γ-point phonons with their ground state (12 atoms, 288 k-points): 49 s on 16 vCPUs (AMD EPYC).", "pydefect, finite-size charge corrections, 20 runs: 2 to 4 s each on 4 vCPUs, summing to 46 s.", "Its runs, timed or not, include those on the perfect crystal, and the semilocal search for the defect's structures."]}}